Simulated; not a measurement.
{"formula": "SrAu2O4", "space_group": "I4_1/a", "property": "point defect", "of": {"defect": "La on Sr's site"}, "method": {"name": "HSE06 supercell at one k-point, with the atoms held where r²SCAN left them after a search in PBEsol, and corrected for its size", "program": "VASP 6.6.1, with our DFT code for the band gap and the permittivities, and pydefect 0.10.1 for the correction", "known_error": "Twenty donors' levels were 0.13 eV from measured ones on average, but the eight deeper than 0.1 eV were 0.3 off and the worst 1.2."}, "notes": ["Charges from +1 to −1 were calculated, in a supercell of 70 atoms whose images lie 10.2 Å apart. There, at one mean-value k-point, away from Γ, VASP relaxed ten defect structures with PBEsol, and then, with r²SCAN, the best at each charge that the defect held. A relaxation stops, often at its first step in the second functional, once it is predicted to gain under 4 meV more in the first or 8 meV in the second, and that gain is counted. One that runs out of steps may have up to 50 meV left. The size correction (after Kumagai and Oba) uses a static permittivity of 8.9 to 10.8 by axis.", "Only the nearest neighbours are listed, so longer bonds may be left out.", "The remaining notes are on the crystal's structure and ground state.", "In our tests on compounds of Rh, Ir, Pd, Pt or Au with oxygen or a halogen, the gap in r²SCAN was typically 30 to 50% narrower than HSE06's, which may itself be too wide.", "With spin–orbit coupling a gap in r²SCAN is usually too narrow, so it needn't be nearer the real one than the gap without."], "caution": "Some of these results are doubtful; see the notes after them.", "structure": {"origin_choice": 2, "cell": {"a": 6.213, "c": 10.188}, "sites": [["Sr", "4a", 0, 0.25, 0.125], ["Au", "8d", 0, 0, 0.5], ["O", "16f", 0.151, 0.4692, 0.3268]], "relaxed_in": "r²SCAN", "starting_structure": "a measured one from the Crystallography Open Database"}, "values": {"host_band_gap_eV": 3.25, "stable_charges": [1, 0], "further_charges_may_be_stable": true, "transition_levels": [{"charges": "+1/0", "above_valence_band_eV": 2.77, "below_conduction_band_eV": 0.49}]}, "ground_state": {"method": "r²SCAN", "program": "our DFT code", "energy_above_hull_meV_per_atom": 0, "magnetic_order": "none"}, "notes_on_the_results": {"notes": ["VASP then ran HSE06 on two of the defect's structures and on the perfect cell, with the atoms held. Those are the states that were stable in r²SCAN or might become so, with any other spin that lay lowest in PBEsol but that neither of the two could hold, and the hybrid hasn't tested any other charge. The valence-band top is the perfect cell's highest level, moved by r²SCAN's step from its k-point to the true top, and the gap of 3.3 eV is HSE06's by our DFT code. These values leave out spin–orbit coupling, which narrows the ground state's gap by 0.11 eV.", "As the Fermi level rises through the gap, the defect's charge goes from +1 to 0. (+1/0) lies 2.77 eV above the valence-band top and 0.49 eV below the conduction-band bottom. No negative state was found to be stable in the gap (but no starting structure put a second electron into the first one's distortion).", "Counting from the valence-band top, the study from r²SCAN's energies, in the same gap, has (+1/0) at 2.60 eV. That study's energy at a charge of 0 isn't plain r²SCAN's, whose self-interaction tends to spread a carrier. The trapped electron's energy is taken from its orbital, as calculated in the same structure without that carrier. Not all of that study's levels are settled.", "At a charge of +1, it has 8 O at 2.52 to 2.58 Å, where Sr had 8 O at 2.61 to 2.64 Å. At a charge of 0, with one unpaired electron and 50% of the atoms' spin on one Au, it has 8 O at 2.45 to 2.61 Å, where Sr had 8 O at 2.61 to 2.64 Å.", "With self-interaction taken out, the study in r²SCAN traps an electron 0.65 eV from the conduction-band bottom, at a charge of 0. Methods can differ by half an eV or more on such a carrier, even on one structure.", "Where La has a partly filled d or f shell, its levels are less sure, since its structures and spins come from semilocal functionals, and a hybrid too can misplace such a shell. At a charge of −1 the extra electrons spread widely from each of the search's usual starting structures that settled in PBEsol, whose conduction band lies too low. So four distorted starting structures were relaxed again at a k-point where that band lies 0.13 eV higher. None gave a settled structure with those electrons localised in the gap. A DX centre isn't ruled out.", "HSE06 often makes so wide a gap too narrow, by a few tenths of an eV or, in the widest, by over 2 eV, so levels may lie further from one edge or both than is given, and one just inside the true gap may be missed."]}, "run_times": {"this_property": ["Our DFT code, r²SCAN single point (14 atoms, 4×4×4 k-mesh): 8 s on 4 vCPUs (AMD EPYC).", "Our DFT code, HSE06 single point with band energies (14 atoms, 4×4×4 k-mesh, bands at 2 k-points): 44 s on 16 vCPUs (AMD EPYC).", "Our DFT code, r²SCAN single point with band energies (14 atoms, 5×5×5 k-mesh, bands at 4 k-points): 10 s on 4 vCPUs (AMD EPYC).", "Our DFT code, r²SCAN DFPT Γ-point phonons, permittivity and Born charges with their ground state (14 atoms, 75 k-points, further k-points of its own for the field's response): 20 s on 16 vCPUs (AMD EPYC).", "pydefect, finite-size charge corrections, 17 runs: 2 to 3 s each on 4 vCPUs (AMD EPYC), summing to 37 s.", "Its runs, timed or not, include those on the perfect crystal, and the semilocal search for the defect's structures."]}}